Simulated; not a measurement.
{"formula": "Ge4SeS3", "space_group": "Pm", "property": "Seebeck coefficient against doping and temperature", "of": {"carriers": "electrons"}, "method": {"name": "Boltzmann equation at a constant relaxation time, on HSE06's bands with spin–orbit coupling, as our own script fitted them to its levels and r²SCAN's", "program": "The DFT code and BoltzTraP2 26.3.1", "known_error": "In our tests on 16 doped crystals with gaps under 1 eV in r²SCAN, it missed 66 measured coefficients by 20 μV/K in the median, and nine in ten by under 70. Our checks add no k-points between the lines that a note describes, so a value can occasionally be off by several times what they show, above all where many bands cross near an edge, as in a supercell."}, "notes": ["Each mass is that of one parabolic band with as many electrons and the same conductivity or Seebeck coefficient. Those are of the electrons alone, and count the undoped crystal's own among them.", "While one sign of carrier conducts, the coefficient depends on how the relaxation time changes with energy, and not on its length. The second set of values has scattering in proportion to the density of states, which in doped crystals missed measurements by more, nearly always falling short, and sometimes had the wrong sign.", "Doping only moves the Fermi level in the static crystal's bands, which is crude at 10²¹ per cm³. Phonon drag and polarons are left out, and whether the crystal can be so doped or so heated isn't calculated."], "caution": "Some of these results are doubtful; see the notes after them.", "structure": {"cell": {"a": 4.626, "b": 3.655, "c": 10.96, "beta": 90.07}, "sites": [["Ge", "1a", 0, 0, 0], ["Ge", "1a", 0.4955, 0, 0.3824], ["Ge", "1b", -0.0785, 0.5, 0.4843], ["Ge", "1b", 0.4126, 0.5, 0.8984], ["Se", "1a", 0.7201, 0, 0.8028], ["S", "1a", 0.2169, 0, 0.5641], ["S", "1b", 0.1998, 0.5, 0.3031], ["S", "1b", 0.6994, 0.5, 0.0768]], "relaxed_in": "r²SCAN+rVV10", "starting_structure": "a calculated one from the Open Quantum Materials Database"}, "values": {"net_doping_per_cm3": [1e+18, 1e+19, 1e+20, 1e+21], "seebeck_coefficient_microvolt_per_K": {"300 K": [-469, -271, -83, -35], "600 K": [-539, -341, -154, -68], "900 K": [-568, -401, -215, -102]}, "seebeck_coefficient_with_scattering_by_density_of_states_microvolt_per_K": {"300 K": [-463, -268, -76, 15], "600 K": [-514, -315, -110, 19], "900 K": [-531, -343, -142, 7]}, "seebeck_coefficient_by_axis_microvolt_per_K": {"best conducting": {"300 K": [-469, -270, -81, -28], "600 K": [-534, -336, -147, -57], "900 K": [-562, -392, -204, -88]}, "second": {"300 K": [-473, -276, -90, -41], "600 K": [-548, -350, -162, -79], "900 K": [-574, -414, -228, -118]}, "third": {"300 K": [-423, -227, null, -62], "600 K": [-579, -387, -251, -109], "900 K": [-674, -509, -327, -146]}}, "conductivity_over_relaxation_time_1e18_per_ohm_m_s": {"300 K": [0.072, 0.72, 7.3, 52], "600 K": [0.072, 0.72, 7.1, 49], "900 K": [0.07, 0.67, 6.5, 46]}, "conductivity_over_relaxation_time_by_axis_1e18_per_ohm_m_s": {"best conducting": {"300 K": [0.15, 1.5, 15, 94], "600 K": [0.15, 1.5, 15, 88], "900 K": [0.14, 1.4, 13, 82]}, "second": {"300 K": [0.059, 0.59, 6.3, 53], "600 K": [0.061, 0.62, 6.3, 51], "900 K": [0.063, 0.61, 6.0, 49]}, "third": {"300 K": [0.0041, 0.038, null, 10], "600 K": [0.0036, 0.035, 0.38, 9.5], "900 K": [0.0051, 0.049, 0.56, 9.0]}}, "undoped_seebeck_coefficient_microvolt_per_K": {"600 K": -91, "900 K": -61}, "undoped_seebeck_coefficient_with_scattering_by_density_of_states_microvolt_per_K": {"600 K": -479, "900 K": -390}, "undoped_seebeck_coefficient_by_axis_microvolt_per_K": {"best conducting": {"600 K": -223, "900 K": -103}, "second": {"600 K": 133, "900 K": 24}, "third": {"600 K": 85, "900 K": -143}}, "undoped_conductivity_over_relaxation_time_1e18_per_ohm_m_s": {"600 K": 0.00034, "900 K": 0.019}, "undoped_conductivity_over_relaxation_time_by_axis_1e18_per_ohm_m_s": {"best conducting": {"600 K": 0.00063, "900 K": 0.036}, "second": {"600 K": 0.00036, "900 K": 0.019}, "third": {"600 K": 2e-05, "900 K": 0.0013}}, "undoped_carriers_of_each_sign_per_cm3": {"600 K": 2600000000000000.0, "900 K": 1.6e+17}, "fermi_level_above_the_conduction_band_bottom_eV": {"300 K": [-0.08, -0.02, 0.09, 0.38], "600 K": [-0.21, -0.08, 0.07, 0.36], "900 K": [-0.35, -0.17, 0.03, 0.33]}, "conductivity_mass_in_electron_masses": {"300 K": [0.39, 0.39, 0.39, 0.54], "600 K": [0.39, 0.39, 0.4, 0.57], "900 K": [0.42, 0.42, 0.43, 0.61]}, "seebeck_mass_in_electron_masses": {"300 K": [0.83, 0.81, 0.63, 1.2], "600 K": [0.71, 0.71, 0.68, 1.2], "900 K": [0.76, 0.76, 0.78, 1.2]}, "highest_power_factor_over_relaxation_time_1e10_W_per_m_K2_s": {"300 K": 6.9, "600 K": 23, "900 K": 49}, "doping_at_that_power_factor_per_cm3": {"300 K": 3e+19, "600 K": 1e+21, "900 K": 1e+21}, "seebeck_coefficient_at_that_power_factor_microvolt_per_K": {"300 K": -167, "600 K": -68, "900 K": -102}, "with_a_coefficient_of_at_least_100_microvolt_per_K": {"highest_power_factor_over_relaxation_time_1e10_W_per_m_K2_s": {"600 K": 19}, "doping_at_that_power_factor_per_cm3": {"600 K": 3e+20}, "seebeck_coefficient_at_that_power_factor_microvolt_per_K": {"600 K": -101}}, "gap_of_these_bands_eV": 1.05}, "ground_state": {"method": "r²SCAN+rVV10", "program": "dft", "energy_above_hull_meV_per_atom": 74, "magnetic_order": "none"}, "notes_on_the_results": {"notes": ["The bands are r²SCAN's, corrected by a fit to HSE06's own levels at 43 k-points. Near the edges the fit misses a point that is left out of it by about 4 meV, on average.", "The bands have a gap of 1.05 eV, against a gap of 0.80 eV in r²SCAN with spin–orbit coupling.", "Within 0.3 eV of their bottom, the conduction bands have minima at a point near k = (0.46, 0, 0.06) (2 valleys), at a point near k = (0, 0.25, 0) (2 valleys, 0.16 eV higher), at the zone-boundary point k = (0.5, 0, 0) (one valley, 0.20 eV higher) and at a point near k = (0.01, 0.45, −0.17) (2 valleys, in one spin–orbit branch, 0.30 eV higher). Here k is in the reciprocal axes of the conventional cell. Valleys with a barrier of under 15 meV between them count as one. Where the coupling parts the spins, a valley that is named for a point may lie beside it. Where two bands cross, the interpolation can make the crossing look like a valley.", "The sums count the calculated bands' states within 1.2 eV of the band edges, with BoltzTraP2's limit on the Fermi function's argument (fd._FD_XMAX) set to 60. For the second set, our script finds the mean squared velocity at each energy in bins of 0.005 meV, on up to eight randomly shifted k-meshes.", "BoltzTraP2 interpolated the bands from 2,044 k-points that symmetry leaves distinct, and misses further points near the edges by about 1 meV. The crystal's lattice planes lie up to 11.0 Å apart, so each k-point near a band edge was put on a line of 16 across the zone, at right angles to those planes. As a check, the sums were repeated with lines of half as many, and with a Fourier series that is smoother from one line to the next, each time with other random shifts. That changes the given tables of Seebeck coefficients and conductivities by 2% or less, with a coefficient's size taken as at least 86 μV/K and at most 500. The values along an axis are null wherever it conducts under 2% as well as the best, since the fit's errors of a few meV can exceed the bands' own dispersion along it.", "The undoped crystal's own electrons and holes change the coefficient by 10 μV/K or more up to 10¹⁸ per cm³ at 900 K, and the second set's often at heavier doping and lower temperature too. Those values hang on the gap, and on giving electrons and holes the same relaxation time.", "The undoped values hang on the gap, and the coefficient above all on the assumption that electrons and holes have the same relaxation time. At 600 K they hold only for a perfect crystal, since a real one's defects can outnumber so few carriers. At 300 K so few carriers cross the gap that they aren't given.", "The values without an axis are for grains of all orientations side by side. In so low a symmetry the axes are the conductivity's principal ones, which are found anew at each doping and temperature. It can conduct under 5% as well along the third as it does at best, so the coefficient there is of little use, and a few carriers of the other sign can set it.", "The highest power factor is sought among the dopings of 10¹⁷ to 10²¹ per cm³ that give the coefficient the carriers' own sign, and leave the Fermi level within 0.5 eV of the gap. At 600 and 900 K it is still rising at one of those limits. At 600 K its coefficient is under 100 μV/K in size, so the carriers' own conduction of heat would leave a poor thermoelectric.", "The remaining notes are on the crystal's structure and ground state.", "The crystal's relaxation moved far from the starting structure.", "At its size, the gap in r²SCAN+rVV10 is typically 20 to 40% too narrow, by our tests, and can be under half the real one."]}, "run_times": {"this_property": ["r²SCAN single point, 2 runs (8 atoms): 6 s (60 k-points) and 19 s (192 k-points) on 4 vCPUs.", "r²SCAN single point with band energies (8 atoms, 120 k-points, bands at 219 k-points): 14 s on 16 vCPUs (AMD EPYC).", "r²SCAN single point with band energies, 3 runs (8 atoms, 120 k-points): from 9 s (bands at 10 k-points) to 14 s (bands at 49 k-points) on 4 vCPUs (AMD EPYC), summing to 34 s.", "r²SCAN+SOC single point with band energies, 18 runs (8 atoms, 100 k-points): from 13 s (bands at 4 k-points) to 77 s (bands at 150 k-points) on 16 vCPUs, summing to 12 min.", "Gaussian-process model of a hybrid's correction to the bands, 3 runs: 4 to 5 s each on 4 vCPUs (Intel Xeon), summing to 13 s.", "HSE06+SOC single point with band energies, 2 runs (8 atoms, 30 k-points, light settings): 2.3 min (bands at 13 k-points) and 3.3 min (bands at 18 k-points) on 16 vCPUs (AMD EPYC).", "BoltzTraP2, band interpolation and Boltzmann transport (8 atoms, 14 bands, 2,044 irreducible k-points): 2.2 min on 16 vCPUs (AMD EPYC).", "BoltzTraP2, band interpolation and Boltzmann transport, 2 runs (8 atoms, 14 bands): 78 s (1,288 irreducible k-points) and 96 s (2,044 irreducible k-points) on 4 vCPUs (AMD EPYC).", "BoltzTraP2, band interpolation and search for valleys (8 atoms, 14 bands, 699 irreducible k-points): 35 s on 4 vCPUs (AMD EPYC).", "Together these used 5.8 vCPU-hours."]}}